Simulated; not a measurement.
{"formula": "C2H7CeO8S", "space_group": "P-1", "property": "Bader charges", "method": {"name": "r²SCAN+rVV10, with Bader's analysis of the density", "program": "our DFT code", "known_error": "In our tests on over 100 crystals, our DFT code's and VASP's mean charges of an element differed by 0.01 e in the median, and by about 0.3 e at most, in perchlorates, where our DFT code's match a calculation with all the electrons."}, "notes": ["Sites are numbered by element in the order of the structure's list, and are given only where an element's atoms differ by 0.05 e or more.", "A Bader charge is not an oxidation state: in a salt it's usually smaller, and in an alloy it also counts how the atoms share the space.", "Our own script averages the atoms' charges, and gives any maximum of the density on a bond between two like atoms of a non-metal or metalloid to those atoms.", "The remaining notes are on the crystal's structure and ground state.", "r²SCAN leaves the 4f electron of trivalent Ce at the Fermi level, which can make an insulator a metal. A partly filled 4f shell has several states in r²SCAN, and a calculation can end in one that is up to 0.1 eV per atom above the lowest.", "r²SCAN+rVV10 can choose the wrong magnetic order, or give one to a crystal that really has none."], "caution": "The crystal's structure or ground state is in some doubt; see the notes after the results.", "structure": {"cell": {"a": 6.809, "b": 6.959, "c": 8.677, "alpha": 111.6, "beta": 89.48, "gamma": 107.33}, "sites": [["Ce", "2i", 0.1216, 0.3542, 0.1343], ["H", "2i", 0.0724, 0.9805, 0.7046], ["H", "2i", 0.1117, 0.1992, 0.43], ["H", "2i", 0.1803, 0.6927, 0.5103], ["H", "2i", 0.4042, 0.6893, 0.4542], ["H", "2i", 0.437, 0.958, 0.3378], ["H", "2i", 0.4211, 0.0571, 0.8339], ["H", "2i", 0.5001, 0.1769, 0.2633], ["C", "2i", 0.2643, 0.886, 0.1116], ["C", "2i", 0.4566, 0.0021, 0.2292], ["O", "2i", -0.0004, 0.1769, 0.3475], ["O", "2i", 0.1617, 0.5207, 0.7298], ["O", "2i", 0.1762, 0.6847, 0.0767], ["O", "2i", 0.1869, 0.9833, 0.0418], ["O", "2i", 0.2059, 0.2576, 0.8375], ["O", "2i", 0.2561, 0.635, 0.4175], ["O", "2i", 0.3168, 0.2504, 0.5709], ["O", "2i", 0.4966, 0.4553, 0.1739], ["S", "2i", 0.2972, 0.3945, 0.7407]], "relaxed_in": "r²SCAN+rVV10", "starting_structure": "a measured one from the Crystallography Open Database"}, "values": {"mean_charges_e": {"Ce": 2.33, "H": 0.4, "C": 0.8, "O": -1.35, "S": 4.09}, "charges_of_unlike_sites_e": {"H1": 0.63, "H2": 0.64, "H3": 0.64, "H4": 0.64, "H5": 0.07, "H6": 0.11, "H7": 0.07, "C1": 1.65, "C2": -0.06, "O1": -1.27, "O2": -1.42, "O3": -1.29, "O4": -1.3, "O5": -1.42, "O6": -1.26, "O7": -1.42, "O8": -1.43}, "mean_basin_volumes_Å3": {"Ce": 16.9, "H": 3.3, "C": 7.6, "O": 15.3, "S": 3.5}}, "ground_state": {"method": "r²SCAN+rVV10", "program": "our DFT code", "energy_above_hull_meV_per_atom": 34, "magnetic_order": "ferromagnetic", "kind_of_order_is_decided_in_this_method": false}, "notes_on_the_results": {"notes": ["The remaining notes are on the crystal's structure and ground state.", "One compound that might be among its lowest competing phases, Ce₂(SO₄)₃·4H₂O (space group P2_1/c, with 116 atoms in its primitive cell), went uncalculated, so the energy above the hull may be too low.", "The magnetic order is undecided, since the lowest states are too close to rank with confidence.", "The magnetic order is in doubt, since the runs that ranked the orders may have filled the orbitals differently.", "Beside the open 4f shell of trivalent Ce, the gap in r²SCAN+rVV10 usually opens at the 4f levels, and one of this size was typically a third of HSE06's in our tests."]}, "run_times": {"this_property": ["Our DFT code, r²SCAN+rVV10 single point with Bader charges (38 atoms, 120 k-points, spin-polarised): 10 min on 16 vCPUs (AMD EPYC)."]}}